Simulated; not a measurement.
{"formula": "Sr2HfS4", "space_group": "Pbam", "property": "infrared spectrum", "method": {"name": "r²SCAN+rVV10, from the harmonic vibrations at Γ and the Born charges, with the response to a field in r²SCAN", "program": "dft", "known_error": "In our tests of r²SCAN on 200 measured infrared and Raman lines of 41 crystals, half of the frequencies were within 1.6% and nine in ten within 7%, soft ones worst, but no intensity was compared with a measurement."}, "notes": ["By symmetry, the optical modes are 6Ag + 6B1g + 3B2g + 3B3g, seen in Raman spectra alone; 3B1u + 7B2u + 7B3u, seen in infrared spectra alone; and 4Au, seen in neither.", "Only a few kinds of bond are examined in naming a mode's motion, so it may also stretch others.", "The lines are at their harmonic, transverse frequencies. Stability away from Γ wasn't calculated. Intensities are areas, averaged over directions and for a mole of the formula as it's written. A relative one has the largest as 100, and is null where symmetry forbids the line. Brackets give the direction of the field that is absorbed. Only the main shares of the kinetic energy are given.", "The values leave out spin–orbit coupling.", "The remaining notes are on the crystal's structure and ground state.", "The gap in r²SCAN+rVV10 is typically 20 to 30% too narrow, by our tests."], "values": {"infrared_active_lines": 17, "strongest_line_cm-1": 144, "its_intensity_km_per_mol": 883, "total_intensity_km_per_mol": 3282, "highest_polar_longitudinal_frequency_cm-1": 344, "lines": [{"frequency_cm-1": 26, "symmetry": "Au", "relative_intensity": null, "raman_active": false, "kinetic_energy": "Hf 99%"}, {"frequency_cm-1": 34, "symmetry": "B1u (∥ c)", "relative_intensity": 33, "raman_active": false, "kinetic_energy": "Hf 62%, Sr 26%"}, {"frequency_cm-1": 64, "symmetry": "B2u (∥ b)", "relative_intensity": 0, "raman_active": false, "kinetic_energy": "Hf 64%, S 20%, Sr 16%"}, {"frequency_cm-1": 69, "symmetry": "B2g", "relative_intensity": null, "raman_active": true, "kinetic_energy": "Sr 81%, S 19%"}, {"frequency_cm-1": 72, "symmetry": "Ag", "relative_intensity": null, "raman_active": true, "kinetic_energy": "Sr 77%, S 23%"}, {"frequency_cm-1": 80, "symmetry": "B3u (∥ a)", "relative_intensity": 0, "raman_active": false, "kinetic_energy": "Hf 65%, Sr 22%"}, {"frequency_cm-1": 89, "symmetry": "B3u (∥ a)", "relative_intensity": 1, "raman_active": false, "kinetic_energy": "Sr 66%, Hf 19%"}, {"frequency_cm-1": 102, "symmetry": "B1g", "relative_intensity": null, "raman_active": true, "kinetic_energy": "Sr 85%, S 15%"}, {"frequency_cm-1": 104, "symmetry": "B2u (∥ b)", "relative_intensity": 4, "raman_active": false, "kinetic_energy": "Sr 50%, Hf 41%"}, {"frequency_cm-1": 111, "symmetry": "Ag", "relative_intensity": null, "raman_active": true, "kinetic_energy": "Sr 99%"}, {"frequency_cm-1": 121, "symmetry": "B3u (∥ a)", "relative_intensity": 6, "raman_active": false, "kinetic_energy": "Sr 52%, Hf 30%, S 19%"}, {"frequency_cm-1": 125, "symmetry": "Au", "relative_intensity": null, "raman_active": false, "kinetic_energy": "Sr 90%"}, {"frequency_cm-1": 125, "symmetry": "B3g", "relative_intensity": null, "raman_active": true, "kinetic_energy": "Sr 100%"}, {"frequency_cm-1": 138, "symmetry": "Au", "relative_intensity": null, "raman_active": false, "kinetic_energy": "S 89%", "motion": "stretches Hf–S"}, {"frequency_cm-1": 144, "symmetry": "B1u (∥ c)", "relative_intensity": 100, "raman_active": false, "kinetic_energy": "S 80%, Sr 19%", "motion": "stretches Hf–S"}, {"frequency_cm-1": 167, "symmetry": "B1g", "relative_intensity": null, "raman_active": true, "kinetic_energy": "Sr 93%"}, {"frequency_cm-1": 170, "symmetry": "B2u (∥ b)", "relative_intensity": 23, "raman_active": false, "kinetic_energy": "Sr 68%, S 32%"}, {"frequency_cm-1": 179, "symmetry": "Ag", "relative_intensity": null, "raman_active": true, "kinetic_energy": "S 91%"}, {"frequency_cm-1": 186, "symmetry": "B1g", "relative_intensity": null, "raman_active": true, "kinetic_energy": "S 85%, Sr 15%"}, {"frequency_cm-1": 203, "symmetry": "B2u (∥ b)", "relative_intensity": 30, "raman_active": false, "kinetic_energy": "S 53%, Hf 25%, Sr 22%"}, {"frequency_cm-1": 205, "symmetry": "B3u (∥ a)", "relative_intensity": 34, "raman_active": false, "kinetic_energy": "S 77%, Hf 23%", "motion": "stretches Hf–S"}, {"frequency_cm-1": 209, "symmetry": "B3g", "relative_intensity": null, "raman_active": true, "kinetic_energy": "S 100%", "motion": "stretches Hf–S"}, {"frequency_cm-1": 210, "symmetry": "B2g", "relative_intensity": null, "raman_active": true, "kinetic_energy": "S 100%", "motion": "stretches Hf–S"}, {"frequency_cm-1": 219, "symmetry": "B2u (∥ b)", "relative_intensity": 24, "raman_active": false, "kinetic_energy": "S 74%, Hf 21%", "motion": "stretches Hf–S"}, {"frequency_cm-1": 233, "symmetry": "B3u (∥ a)", "relative_intensity": 53, "raman_active": false, "kinetic_energy": "S 85%"}, {"frequency_cm-1": 238, "symmetry": "Au", "relative_intensity": null, "raman_active": false, "kinetic_energy": "S 100%"}, {"frequency_cm-1": 240, "symmetry": "B3g", "relative_intensity": null, "raman_active": true, "kinetic_energy": "S 100%"}, {"frequency_cm-1": 241, "symmetry": "B3u (∥ a)", "relative_intensity": 6, "raman_active": false, "kinetic_energy": "S 84%"}, {"frequency_cm-1": 253, "symmetry": "Ag", "relative_intensity": null, "raman_active": true, "kinetic_energy": "S 85%, Sr 15%"}, {"frequency_cm-1": 257, "symmetry": "B1u (∥ c)", "relative_intensity": 20, "raman_active": false, "kinetic_energy": "S 82%, Sr 18%"}, {"frequency_cm-1": 260, "symmetry": "B2g", "relative_intensity": null, "raman_active": true, "kinetic_energy": "S 82%, Sr 18%"}, {"frequency_cm-1": 269, "symmetry": "B2u (∥ b)", "relative_intensity": 2, "raman_active": false, "kinetic_energy": "S 96%"}, {"frequency_cm-1": 270, "symmetry": "Ag", "relative_intensity": null, "raman_active": true, "kinetic_energy": "S 100%", "motion": "stretches Hf–S"}, {"frequency_cm-1": 276, "symmetry": "B1g", "relative_intensity": null, "raman_active": true, "kinetic_energy": "S 98%"}, {"frequency_cm-1": 289, "symmetry": "B2u (∥ b)", "relative_intensity": 34, "raman_active": false, "kinetic_energy": "S 88%", "motion": "stretches Hf–S"}, {"frequency_cm-1": 296, "symmetry": "B1g", "relative_intensity": null, "raman_active": true, "kinetic_energy": "S 99%", "motion": "stretches Hf–S"}, {"frequency_cm-1": 320, "symmetry": "B3u (∥ a)", "relative_intensity": 0, "raman_active": false, "kinetic_energy": "S 81%, Hf 19%", "motion": "stretches Hf–S"}, {"frequency_cm-1": 336, "symmetry": "Ag", "relative_intensity": null, "raman_active": true, "kinetic_energy": "S 100%", "motion": "stretches Hf–S"}, {"frequency_cm-1": 340, "symmetry": "B1g", "relative_intensity": null, "raman_active": true, "kinetic_energy": "S 97%", "motion": "stretches Hf–S"}]}, "structure": {"cell": {"a": 7.314, "b": 11.854, "c": 3.977}, "sites": [["Sr", "4g", 0.089, 0.3194, 0], ["Hf", "2b", 0, 0, 0.5], ["S", "4g", 0.2208, 0.0505, 0], ["S", "4h", 0.1231, 0.8033, 0.5]], "relaxed_in": "r²SCAN+rVV10", "starting_structure": "a calculated one from the Alexandria database"}, "ground_state": {"method": "r²SCAN+rVV10", "program": "dft", "energy_above_hull_meV_per_atom": 30, "magnetic_order": "none"}, "notes_on_the_results": {"notes": ["The Born charges, as means over directions and each element's atoms, are 2.46 for Sr, 5.03 for Hf and −2.49 for S. A line's dipole needn't follow from the mean Born charges, since their principal values run from 2.07 to 3.19 for Sr, from 3.13 to 6.88 for Hf and from −3.46 to −1.68 for S."]}, "run_times": {"this_property": ["r²SCAN+rVV10 finite-difference Γ-point phonons with their ground state (14 atoms, 48 k-points): 2.4 min on 16 vCPUs (Intel Xeon).", "r²SCAN DFPT permittivity and Born charges with their ground state (14 atoms, 48 k-points, further k-points of its own for the field's response): 37 s on 16 vCPUs (AMD EPYC).", "Together these used 48 vCPU-minutes."]}}